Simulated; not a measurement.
{"formula": "SrRh5Sb3", "space_group": "Cmcm", "property": "relaxed structure and formation energy", "method": {"name": "r²SCAN", "program": "dft", "known_error": "On compounds other than oxides and halides in our tests, it missed measured formation enthalpies by 0.06 eV per atom and volumes by 1.6% on average. Its competing phases and elements may have used any of our builds. Put on one zero, their energies agreed within 0.13 meV per atom in nine of ten, but about one magnetic run in fifty ended in another state."}, "notes": ["The values with spin–orbit coupling rest on a further run, with no atom moved. All the others leave it out.", "The hull is built from a list of measured and predicted phases of these elements, in the same method. Most of those were relaxed by a learned potential and then loosely by DFT, which in a few left the potential's cell as it was.", "In our tests the cohesive energies of 22 transition metals missed by 0.4 eV per atom on average, and a compound carries its elements' errors in proportion.", "The states at the Fermi level are averaged over about 0.1 eV.", "A label such as Rh1 counts that element's sites, in the structure's order.", "The formation energy is relative to fcc Sr (ferromagnetic in r²SCAN, unlike the real metal; the moments lower that metal by about 8 meV per Sr atom), fcc Rh and rhombohedral Sb.", "Our list of phases has no other structure of this formula, so none was compared."], "values": {"formation_energy_eV_per_atom": -0.568, "energy_above_hull_meV_per_atom": 31, "cohesive_energy_eV_per_atom": 4.64, "band_gap_eV": 0.0, "states_at_fermi_level_per_eV_per_atom": 0.47, "unenhanced_sommerfeld_coefficient_mJ_per_K2_per_mol_of_atoms": 1.12, "density_g_per_cm3": 8.9, "volume_Å3_per_atom": 20.06, "magnetic_order": "none", "formation_energy_with_spin_orbit_eV_per_atom": -0.562, "band_gap_with_spin_orbit_eV": 0.0, "states_at_fermi_level_with_spin_orbit_per_eV_per_atom": 0.48, "dimensions_of_bonding": 3, "is_polar": false, "nearest_neighbours_Å": {"Rh–Sb": 2.51, "Sr–Sb": 3.47}, "neighbours": {"Sr": "7 Sb (4 at 3.47, 2 at 3.62 and 1 at 3.70 Å), 14 Rh at 3.54 to 4.15 Å and 2 Sr at 4.17 Å", "Rh1": "4 Sb at 2.70 Å and 6 Rh (2 at 2.72 and 4 at 2.85 Å)", "Rh2": "4 Sb (1 at 2.51, 1 at 2.69 and 2 at 2.74 Å), 5 Rh (1 at 2.72, 2 at 2.92 and 2 at 3.15 Å) and 2 Sr at 3.54 Å", "Rh3": "4 Sb (1 at 2.56, 2 at 2.59 and 1 at 2.62 Å), 5 Rh (2 at 2.85, 1 at 2.90 and 2 at 2.92 Å) and 1 Sr at 3.77 Å", "Sb1": "6 Rh (4 at 2.59 and 2 at 2.69 Å) and 3 Sr (2 at 3.62 and 1 at 3.70 Å) [2 more Rh at 3.48 Å]", "Sb2": "7 Rh at 2.51 to 2.74 Å, 1 Sb at 3.43 Å and 2 Sr at 3.47 Å"}, "lowest_mixture_of_other_formulas": [{"formula": "Sr2Rh12Sb7", "space_group": "P-6", "share_of_atoms": 0.778, "formation_energy_eV_per_atom": -0.578, "structure_is_from": "Alexandria"}, {"formula": "SrRh3Sb2", "space_group": "C2/m", "share_of_atoms": 0.222, "formation_energy_eV_per_atom": -0.67, "structure_is_from": "Alexandria"}], "energy_above_that_mixture_meV_per_atom": 31}, "structure": {"cell": {"a": 4.17, "b": 13.33, "c": 12.991}, "sites": [["Sr", "4c", 0, 0.1843, 0.25], ["Rh", "4a", 0, 0, 0], ["Rh", "8f", 0, 0.1925, 0.5693], ["Rh", "8f", 0, 0.4458, 0.1385], ["Sb", "4c", 0, 0.9064, 0.25], ["Sb", "8f", 0, 0.3795, 0.5465]], "relaxed_in": "r²SCAN", "before_relaxation": {"source": "a calculated one from the Alexandria database", "space_group": "Cmcm", "cell": {"a": 4.206, "b": 13.446, "c": 13.055}, "sites": [["Sr", "4c", 0, 0.1887, 0.25], ["Rh", "4a", 0, 0, 0], ["Rh", "8f", 0, 0.193, 0.5696], ["Rh", "8f", 0, 0.4451, 0.1385], ["Sb", "4c", 0, 0.908, 0.25], ["Sb", "8f", 0, 0.3797, 0.5472]]}}, "notes_on_the_results": {"notes": ["DFT reaches this structure both by itself and after a learned potential has taken the relaxation's first steps. No distortion of lower symmetry was looked for, except any that an order of spins or orbitals brings, so the crystal may be unstable against one.", "No lower state came from starting with parallel spins."]}, "run_times": {"relaxation_and_ground_state": ["The learned potential PET-MAD, first guess at the structure, which DFT may not use (18 atoms): 15 s on 4 vCPUs (AMD EPYC).", "r²SCAN single point, 3 runs (18 atoms): from 25 s (96 k-points, light settings) to 42 s (24 k-points, spin-polarised) on 4 vCPUs (Intel Xeon), summing to 1.8 min.", "r²SCAN single point, 3 runs (18 atoms): from 13 s (288 k-points) to 19 s (96 k-points, spin-polarised, light settings) on 16 vCPUs, summing to 49 s.", "r²SCAN relaxation, 2 runs (18 atoms): 14 s (108 k-points, 6 steps) and 17 s (48 k-points, 5 steps) on 16 vCPUs.", "r²SCAN single point with band energies (18 atoms, 180 k-points, bands at 124 k-points): 40 s on 16 vCPUs (Intel Xeon).", "r²SCAN single point with density of states (18 atoms, 96 k-points, 768-point k-mesh for the density of states): 29 s on 16 vCPUs (Intel Xeon).", "r²SCAN+SOC single point with density of states (18 atoms, 96 k-points, 768-point k-mesh for the density of states): 2.3 min on 16 vCPUs (Intel Xeon).", "Together these used 85 vCPU-minutes."]}}